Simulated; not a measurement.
{"formula": "RbCdPuBr6", "space_group": "P-31c", "property": "magnetic ground state among collinear orders", "method": {"name": "r²SCAN+rVV10", "program": "dft", "known_error": "On compounds of Ce, Yb and the actinides in our tests, it told rightly whether a magnet has a net moment or is an antiferromagnet in 29 of 41, and gave moments to 30 of 43 that have no magnetic order."}, "notes": ["The moments are spins alone, and a site's is that within a sphere whose radius is about 0.4 of its atom's shortest bond.", "The values with spin–orbit coupling rest on a further run, with no atom moved and the spins started along c. All the others leave it out. A small change in an actinide's spin doesn't show that the coupling matters little.", "A partly filled 5f shell has several states in r²SCAN, and a calculation can end in one that is up to 0.1 eV per atom above the lowest, with another gap and another ranking of the magnetic orders.", "The moments on plutonium are the spins alone, without the orbital moment, which opposes the spin and is usually as large or larger. The real moments on plutonium, and their order, may be quite different, or they may vanish. With five 5f electrons plutonium's real moment is about 1 μB at most, and with six it is zero, so a larger spin here doesn't mean a larger real moment.", "r²SCAN puts the filled 5f levels of plutonium too high and the empty ones too low, so the real gap may be much wider than r²SCAN's, as it was by 1.5 to 2 eV in our tests of three dioxides.", "With spin–orbit coupling a gap in r²SCAN+rVV10 is usually too narrow, so it needn't be nearer the real one than the gap without."], "caution": "Some of these results are doubtful; see the notes after them.", "structure": {"cell": {"a": 7.339, "c": 14.301}, "sites": [["Rb", "2b", 0, 0, 0], ["Cd", "2c", "1/3", "2/3", 0.25], ["Pu", "2d", "2/3", "1/3", 0.25], ["Br", "12i", 0.0103, 0.3794, 0.1357]], "relaxed_in": "r²SCAN+rVV10", "starting_structure": "a calculated one from the Alexandria database"}, "values": {"magnetic_order": "ferromagnetic", "kind_of_order_is_decided_in_this_method": false, "net_moment_μB_per_formula_unit": 5.0, "magnetisation_T": 0.17, "site_moments_μB": {"Pu": 4.8}, "with_spin_orbit": {"sizes_of_spin_moments_μB": {"Pu": 4.64}, "net_spin_moment_μB_per_formula_unit": 4.86}, "without_it_on_the_same_k_points": {"sizes_of_spin_moments_μB": {"Pu": 4.8}, "net_spin_moment_μB_per_formula_unit": 5.0}, "list_of_orders_from_another_structure_or_filling": [{"order": "parallel spins", "energy_meV_per_magnetic_atom": 0}, {"order": "spins opposed in none of the Pu–Pu pairs at 7.34 Å and half at 8.30 Å", "energy_meV_per_magnetic_atom": 0.0}, {"order": "spins opposed in none of the Pu–Pu pairs at 7.34 Å and all at 8.30 Å", "energy_meV_per_magnetic_atom": 0.1}, {"order": "spins opposed in 2/3 of the Pu–Pu pairs at 7.34 Å and none at 8.30 Å", "energy_meV_per_magnetic_atom": 0.2}]}, "ground_state": {"method": "r²SCAN+rVV10", "program": "dft", "energy_above_hull_meV_per_atom": 53}, "notes_on_the_results": {"notes": ["By their coarse meshes of k-points, the list's energies can be several meV off.", "The runs in the list of orders had another structure, spin state or filling of the orbitals than the ground state, so their energies don't measure the coupling of its spins.", "The magnetic order is undecided, since the lowest states are too close to rank with confidence. One of them has opposed spins and no net moment, and the values are for another. The spins lie 7.3 Å or more apart and hardly couple, so they would be paramagnetic at all but the lowest temperatures.", "This is the lowest state found from 15 collinear starts. The list's distances and energies, per Pu, are from rougher runs with fewer k-points, on one structure close to the final one. With the two compared states relaxed and with the full k-points, the best other state (spins opposed in none of the pairs at 7.34 Å and all at 8.30 Å) lies within 0.1 meV per Pu of it. The list leaves out further states, from +0.2 up.", "Parallel spins gain 279 meV per Pu on leaving the crystal's symmetry, under which the electrons share a degenerate level's orbitals equally. That comes from filling some of those orbitals rather than others, together with the distortion, and mostly from the filling if the atoms hardly move.", "Spin–orbit coupling, which the search of orders leaves out, splits an f shell's levels by itself, so the real crystal may gain nothing by distorting.", "A distortion to a lower symmetry strains the crystal by up to 0.4% and shifts atoms by up to 0.03 Å, which is averaged out in the structure that is given."]}}